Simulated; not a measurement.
{"formula": "Pd6ZnAl", "space_group": "P4/mmm", "property": "relaxed structure and formation energy", "method": {"name": "r²SCAN", "program": "dft", "known_error": "On alloys and other crystals with few anions or none in our tests, it missed measured formation enthalpies by 0.05 eV per atom and volumes by 1.5% on average. Its competing phases and elements may have used any of our builds. Put on one zero, their energies agreed within 0.13 meV per atom in nine of ten, but about one magnetic run in fifty ended in another state."}, "notes": ["A learned potential took the relaxation's first steps, and DFT finished it. No distortion of lower symmetry was looked for, except any that an order of spins or orbitals brings, so the crystal may be unstable against one.", "The hull is built from a list of measured and predicted phases of these elements, in the same method. Most of those were relaxed by a learned potential and then loosely by DFT, which in a few left the potential's cell as it was.", "In our tests the cohesive energies of 22 transition metals missed by 0.4 eV per atom on average, and a compound carries its elements' errors in proportion.", "The states at the Fermi level are averaged over about 0.1 eV.", "A label such as Pd1 counts that element's sites, in the structure's order.", "The formation energy is relative to fcc Pd (ferromagnetic in r²SCAN, unlike the real metal; the moments lower that metal by about 10 meV per Pd atom), hcp Zn and fcc Al.", "Our list of phases has no other structure of this formula, so none was compared."], "values": {"formation_energy_eV_per_atom": -0.458, "energy_above_hull_meV_per_atom": 58, "cohesive_energy_eV_per_atom": 4.17, "band_gap_eV": 0.0, "states_at_fermi_level_per_eV_per_atom": 0.88, "unenhanced_sommerfeld_coefficient_mJ_per_K2_per_mol_of_atoms": 2.08, "density_g_per_cm3": 10.45, "volume_Å3_per_atom": 14.52, "magnetic_order": "none", "dimensions_of_bonding": 3, "is_polar": false, "nearest_neighbours_Å": {"Pd–Al": 2.72, "Pd–Pd": 2.72, "Pd–Zn": 2.74}, "neighbours": {"Pd1": "4 Zn at 2.74 Å and 8 Pd at 2.75 Å [cuboctahedron]", "Pd2": "8 Pd at 2.72 Å and 4 Al at 2.74 Å [cuboctahedron]", "Pd3": "8 Pd (2 at 2.72, 4 at 2.74 and 2 at 2.75 Å), 2 Al at 2.72 Å and 2 Zn at 2.75 Å [cuboctahedron]", "Zn": "12 Pd (4 at 2.74 and 8 at 2.75 Å) [cuboctahedron]", "Al": "12 Pd (8 at 2.72 and 4 at 2.74 Å) [cuboctahedron]"}, "shortest_distances_of_other_pairs_Å": {"Zn–Al": 3.87, "Zn–Zn": 3.87, "Al–Al": 3.87}, "lowest_mixture_of_other_formulas": [{"formula": "Pd5Al", "space_group": "Pnma", "share_of_atoms": 0.438, "formation_energy_eV_per_atom": -0.463, "structure_is_from": "the Materials Project"}, {"formula": "Pd2Zn", "space_group": "Pnma", "share_of_atoms": 0.375, "formation_energy_eV_per_atom": -0.48, "structure_is_from": "the Materials Project"}, {"formula": "Pd13Al5", "space_group": "C2/m", "share_of_atoms": 0.188, "formation_energy_eV_per_atom": -0.714, "structure_is_by_analogy": true}], "energy_above_that_mixture_meV_per_atom": 58}, "structure": {"cell": {"a": 3.873, "c": 7.74}, "sites": [["Pd", "1a", 0, 0, 0], ["Pd", "1b", 0, 0, 0.5], ["Pd", "4i", 0, 0.5, 0.2525], ["Zn", "1c", 0.5, 0.5, 0], ["Al", "1d", 0.5, 0.5, 0.5]], "relaxed_in": "r²SCAN", "before_relaxation": {"source": "a guess, made by putting other elements into a known structure and scaling its cell", "space_group": "P4/mmm", "cell": {"a": 3.915, "c": 7.816}, "sites": [["Pd", "1a", 0, 0, 0], ["Pd", "1b", 0, 0, 0.5], ["Pd", "4i", 0, 0.5, 0.2404], ["Zn", "1c", 0.5, 0.5, 0], ["Al", "1d", 0.5, 0.5, 0.5]]}}, "notes_on_the_results": {"notes": ["No lower state came from starting with parallel or opposed spins."]}, "run_times": {"relaxation_and_ground_state": ["The learned potential PET-MAD, first guess at the structure, which DFT may not use (8 atoms): 12 s on 4 vCPUs (AMD EPYC).", "r²SCAN single point, 11 runs (8 atoms): from 6 s (294 k-points, light settings) to 14 s (294 k-points, spin-polarised, light settings) on 4 vCPUs, summing to 2.0 min.", "r²SCAN relaxation (8 atoms, 384 k-points, 5 steps): 15 s on 4 vCPUs (AMD EPYC).", "r²SCAN single point with band energies (8 atoms, 384 k-points, bands at 175 k-points): 12 s on 4 vCPUs (Intel Xeon).", "Together these used 11 vCPU-minutes."]}}